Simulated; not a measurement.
{"formula": "Na2HgAuBr6", "space_group": "P1", "property": "electric field gradients and quadrupole couplings", "method": {"name": "r²SCAN+rVV10", "program": "dft", "known_error": "These runs use the DFT code's usual PAW data, as the ground state did."}, "notes": ["The gradients are for atoms at rest. Vzz is the tensor's principal value of largest size. A coupling is the size of eQVzz/h, for the isotope's tabulated quadrupole moment Q (Stone, IAEA, INDC(NDS)-0833, 2021). A site's number counts its element's sites in the structure's order.", "Spin–orbit coupling is left out, which can move the gradients at and beside Hg and Au. In our tests it moved some heavy elements' by next to nothing, and Bi's in Bi₂Se₃ by over half.", "We haven't compared a gradient at Hg with measurement, so the known error doesn't cover it.", "The gradients are those of the magnetic state, whose order, uneven filling of the orbitals or slight distortion can give a site a gradient or an asymmetry that the structure's symmetry forbids. Where it makes a site's atoms differ, the largest is given. An NQR line leaves out the hyperfine field of that order, which would split it.", "The remaining notes are on the crystal's structure and ground state.", "Without a U, the gap in r²SCAN+rVV10 of a compound with moments on an open d shell can be several times too narrow.", "r²SCAN+rVV10 can choose the wrong magnetic order, or give one to a crystal that really has none."], "values": {"sites": {"Na1": {"Vzz_1e21_V_per_m2": 0.27, "asymmetry": 0.58, "isotope": "23Na", "quadrupole_coupling_size_MHz": 0.684, "highest_NQR_line_MHz": 0.36}, "Na2": {"Vzz_1e21_V_per_m2": -0.3, "asymmetry": 0.64, "isotope": "23Na", "quadrupole_coupling_size_MHz": 0.747, "highest_NQR_line_MHz": 0.398}, "Hg": {"Vzz_1e21_V_per_m2": -40.4, "asymmetry": 0.11, "isotope": "201Hg", "quadrupole_coupling_size_MHz": 378, "highest_NQR_line_MHz": 189}, "Au": {"Vzz_1e21_V_per_m2": 7.84, "asymmetry": 0.05, "Vzz_axis": "at 85° to its shortest bond (to Br)", "isotope": "197Au", "quadrupole_coupling_size_MHz": 104, "highest_NQR_line_MHz": 51.9}, "Br1": {"Vzz_1e21_V_per_m2": 37.7, "asymmetry": 0.2, "isotope": "79Br", "quadrupole_coupling_size_MHz": 281, "highest_NQR_line_MHz": 142}, "Br2": {"Vzz_1e21_V_per_m2": 36.1, "asymmetry": 0.42, "isotope": "79Br", "quadrupole_coupling_size_MHz": 269, "highest_NQR_line_MHz": 139}, "Br3": {"Vzz_1e21_V_per_m2": 42.4, "asymmetry": 0.19, "isotope": "79Br", "quadrupole_coupling_size_MHz": 317, "highest_NQR_line_MHz": 159}, "Br4": {"Vzz_1e21_V_per_m2": 34.1, "asymmetry": 0.17, "isotope": "79Br", "quadrupole_coupling_size_MHz": 255, "highest_NQR_line_MHz": 128}, "Br5": {"Vzz_1e21_V_per_m2": 36.7, "asymmetry": 0.24, "isotope": "79Br", "quadrupole_coupling_size_MHz": 274, "highest_NQR_line_MHz": 138}, "Br6": {"Vzz_1e21_V_per_m2": 44.1, "asymmetry": 0.21, "isotope": "79Br", "quadrupole_coupling_size_MHz": 329, "highest_NQR_line_MHz": 166}}}, "structure": {"cell": {"a": 6.877, "b": 7.128, "c": 7.522, "alpha": 68.42, "beta": 64.76, "gamma": 65.22}, "sites": [["Na", "1a", 0, 0, 0], ["Na", "1a", 0.4607, 0.5268, 0.5152], ["Hg", "1a", 0.1678, 0.1908, 0.4411], ["Au", "1a", 0.6562, 0.6813, 0.959], ["Br", "1a", 0.0158, 0.7868, 0.7247], ["Br", "1a", 0.2805, 0.603, 0.1908], ["Br", "1a", 0.391, 0.1076, 0.6697], ["Br", "1a", 0.5828, 0.9001, 0.2035], ["Br", "1a", 0.7414, 0.4171, 0.7578], ["Br", "1a", 0.9124, 0.2785, 0.2442]], "relaxed_in": "r²SCAN+rVV10", "starting_structure": "a calculated one from the Alexandria database"}, "ground_state": {"method": "r²SCAN+rVV10", "program": "dft", "energy_above_hull_meV_per_atom": 63, "magnetic_order": "antiferromagnetic"}, "notes_on_the_results": {"notes": ["By Löwdin's projections in the DFT code, Au's d orbitals hold 9.55 electrons, and dxy + dx²−y² − (dxz + dyz)/2 − dz² is −0.32, with z along the axis of Vzz. These counts move charge from anions to cations, so they compare only between sites with like neighbours, and to about 0.03 electron. A positive imbalance makes Vzz more positive, but uneven p orbitals, which aren't counted, often outweigh it.", "The gradient at Au is less sure than the known error says. Those of linear gold(I) were 11 to 38% too small, and those of square-planar gold(III) up to 1.9 mm/s off, most of all where the measured one is near zero."]}, "run_times": {"this_property": ["r²SCAN+rVV10 single point with electric field gradients (20 atoms, 72 k-points, spin-polarised): 47 s on 16 vCPUs (Intel Xeon).", "r²SCAN+rVV10 single point (20 atoms, 72 k-points, spin-polarised): 2.3 min on 16 vCPUs (Intel Xeon).", "Together these used 50 vCPU-minutes."]}}